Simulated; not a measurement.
{"formula": "SrFe12O19", "space_group": "P6_3mc", "property": "relaxed structure and ground state", "method": {"name": "BLYP", "program": "dft", "in_general": "The crystal is relaxed with density functional theory in a plane-wave PAW code, using BLYP, a GGA functional, with spin. DFT starts from a learned potential's guess (PET-MAD or PET-OMat) where that lies near the starting structure, and from the starting structure too where the guess goes far. A few collinear magnetic orders are tried wherever a moment survives, and the relaxation keeps the starting symmetry unless such an order lowers it. All this is at 0 K, for perfectly ordered crystals, without zero-point energy, spin–orbit coupling, a Hubbard U or long-range dispersion forces.", "caveats": ["The ground state's runs didn't search the filling of the open d or f shell, so a state of lower energy, perhaps with a gap, may have been missed."]}, "caution": "Some of these results are doubtful; see the notes after them.", "structure": {"cell": {"a": 5.853, "c": 23.241}, "sites": [["Sr", "2b", "1/3", "2/3", 0], ["Fe", "2a", 0, 0, 0.0146], ["Fe", "2a", 0, 0, 0.2475], ["Fe", "2b", "1/3", "2/3", 0.2736], ["Fe", "2b", "1/3", "2/3", 0.4398], ["Fe", "2b", "1/3", "2/3", 0.5605], ["Fe", "2b", "1/3", "2/3", 0.7251], ["Fe", "6c", 0.1672, 0.8328, 0.145], ["Fe", "6c", 0.168, 0.832, 0.8581], ["O", "2a", 0, 0, 0.1031], ["O", "2a", 0, 0, 0.3998], ["O", "2b", "1/3", "2/3", 0.1909], ["O", "2b", "1/3", "2/3", 0.8056], ["O", "6c", 0.1509, 0.8491, 0.6956], ["O", "6c", 0.1532, 0.8468, 0.2991], ["O", "6c", 0.1801, 0.8199, 0.5055], ["O", "6c", 0.4902, 0.5098, 0.1044], ["O", "6c", 0.4982, 0.5018, 0.9032]], "relaxed_in": "BLYP", "starting_structure": "a measured one from the Crystallography Open Database", "before_relaxation": {"space_group": "P6_3/mmc", "cell": {"a": 5.886, "c": 23.054}, "sites": [["Sr", "2c", "1/3", "2/3", 0.25], ["Fe", "2a", 0, 0, 0], ["Fe", "2b", 0, 0, 0.25], ["Fe", "4f", "1/3", "2/3", 0.5258], ["Fe", "4f", "1/3", "2/3", 0.6902], ["Fe", "12k", 0.1674, 0.3348, 0.1091], ["O", "4e", 0, 0, 0.1527], ["O", "4f", "1/3", "2/3", 0.0602], ["O", "6h", 0.8185, 0.637, 0.25], ["O", "12k", 0.1596, 0.3192, 0.5553], ["O", "12k", 0.4871, 0.9742, 0.1533]]}}, "values": {"volume_Å3_per_atom": 10.77, "density_g_per_cm3": 5.11, "formation_energy_eV_per_atom": -1.49, "band_gap_eV": 0.0, "magnetic_order": "antiferromagnetic", "net_spin_moment_μB_per_formula_unit": 0.0, "largest_atomic_spin_moment_μB": 3.4}, "measured": ["The calculation began from the structure of COD 1561394 (Lepoittevin, Journal of Solid State Chemistry, 2016, doi:10.1016/j.jssc.2016.08.004)."], "notes_on_the_results": {"notes": ["Relaxed SrFe₁₂O₁₉: space group P6_3mc, 64 atoms in the primitive cell, 10.77 Å³ per atom, 5.11 g/cm³", "The crystal began in space group P6_3/mmc with 64 atoms in the primitive cell, and lost some of that symmetry.", "Neighbours: Sr has 12 O (3 at 2.80, 3 at 2.90 and 6 at 2.93 Å) [SrO₁₂ anticuboctahedron]. Fe1 has 5 O (3 at 1.84, 1 at 2.06 and 1 at 2.67 Å). Fe2 and Fe7 have 6 O at 1.89 to 2.00 Å [FeO₆ octahedron, angles 83 to 99°]. Fe3 has 4 O at 1.92 Å [FeO₄ tetrahedron]. Fe4 has 6 O (3 at 1.91 and 3 at 2.18 Å) [FeO₆ octahedron, uneven bonds, angles 76 to 102°]. Fe5 and Fe8 have 6 O at 1.96 to 2.13 Å [FeO₆ octahedron, angles 78 to 98°]. Fe6 has 4 O (1 at 1.87 and 3 at 1.97 Å) [FeO₄ tetrahedron]. O1, O3 and O5 have 4 Fe at 1.92 to 2.06 Å. O2 has 4 Fe (3 at 1.96 and 1 at 2.67 Å). O4 and O6 have 4 Fe at 1.87 to 2.13 Å. O7 has 3 Fe (1 at 1.84, 1 at 2.01 and 1 at 2.18 Å) and 2 Sr at 2.93 Å. O8 and O9 have 3 Fe at 1.89 to 2.06 Å and 1 Sr at 2.80 to 2.90 Å. The shortest Fe–Fe distance is 2.80 Å and Sr–Fe 3.40 Å.", "Formation energy: −1.490 eV per atom, from fcc Sr (space group Fm-3m), ferromagnetic bcc Fe (space group Im-3m) and O₂ molecules.", "Magnetism: undecided, since the lowest states are too close to rank with confidence. One has a net moment of 22.0 μB per formula unit, and the results here are for another, which is antiferromagnetic, with no net moment. Spins are parallel out to 2.95 Å, and opposed in all of the Fe2–Fe8 pairs at 3.08 Å and in none of the Fe2–Fe6 pairs at 3.42 Å. The pairs that O bridges at over 140° are Fe–O–Fe at 3.80 Å (142°), all opposed. The moments within atomic spheres, whose radii are about 0.4 of each atom's shortest bond and so grow with it, are Fe2 ±1.03, Fe1 ±3.09, Fe3 ±3.26, Fe6 ±3.17, Fe4 ±3.15, Fe5 ±3.40, Fe8 ±3.40, Fe7 ±1.06, O2 ±0.39, O1 ±0.07, O4 ±0.04, O3 ±0.10, O7 ±0.04, O5 ±0.10, O9 ±0.12, O8 ±0.04 μB.", "This is the lowest state found from 96 collinear starts. On the structure relaxed from parallel spins, rougher runs with fewer k-points give the states these energies in meV per Fe, by the share of Fe–Fe pairs that are opposed: none at 2.79 Å, none at 2.90 Å, none at 2.95 Å, none at 3.43 Å, 2/3 at 3.47 Å and all at 3.63 Å (1.0 to 3.4 μB on Fe), −92; none at 2.79 Å, none at 2.90 Å, none at 2.95 Å, none at 3.43 Å, 1/3 at 3.47 Å and all at 3.63 Å (1.0 to 3.4 μB on Fe), −91; none at 2.79 Å, none at 2.90 Å, none at 2.95 Å, none at 3.43 Å, none at 3.47 Å and all at 3.63 Å (1.0 to 3.4 μB on Fe), −89; none at 2.79 Å, 2/3 at 2.90 Å, half at 2.95 Å, 2/3 at 3.43 Å, 1/3 at 3.47 Å and all at 3.63 Å (0.8 to 3.3 μB on Fe), −86; all at 2.79 Å, none at 2.90 Å, none at 2.95 Å, none at 3.43 Å, 2/3 at 3.47 Å and half at 3.63 Å (1.0 to 3.4 μB on Fe), −56; this order (none at 2.79 Å, none at 2.90 Å, half at 2.95 Å, half at 3.43 Å, 5/6 at 3.47 Å and all at 3.63 Å), −54; parallel (1.0 to 3.2 μB on Fe), 0. With each relaxed and with the full k-points, this state lies 83 meV per Fe below parallel spins. The order that is lowest in the list ends 25 meV per Fe above this one. The list leaves out further states, from −84 up.", "The Fe ions lie on a symmetry axis with their d level partly filled. Uniform strains that split it led to no clearly lower state, but no run started from a Jahn–Teller distortion that alternates from ion to ion. So BLYP could have missed a gap that needs such a distortion, or an order of the orbitals or charges.", "Band gap (BLYP): none, so it is a metal. The density of states at the Fermi level, averaged over about 0.1 eV, is 0.54 per eV per atom."]}, "run_times": {"this_calculation": ["The learned potential PET-OMat, first guess at the structure, which DFT may not use (64 atoms): 16 s on 4 vCPUs (Intel Xeon).", "BLYP single point, 3 runs (64 atoms): from 32 s (50 k-points, light settings) to 1.7 min (16 k-points, spin-polarised) on 4 vCPUs, summing to 3.6 min.", "BLYP single point, 96 runs (64 atoms, spin-polarised): from 21 s to 5.6 min (both of those: 50 k-points, light settings) on 16 vCPUs, summing to 2.1 h.", "BLYP relaxation, 14 runs (64 atoms, spin-polarised): from 67 s (98 k-points, 5 steps) to 8.0 min (98 k-points, 10 steps) on 16 vCPUs, summing to 49 min.", "BLYP single point, 9 runs (spin-polarised, light settings): from 5.9 min to 22 min (both of those: 64 atoms, 50 k-points) on 32 vCPUs, summing to 1.9 h.", "BLYP single point, 2 runs (64 atoms, 50 k-points, spin-polarised, light settings): 74 s to 3.8 min each on 16 vCPUs (AMD EPYC).", "BLYP single point, with its SCF unconverged, 4 runs (64 atoms, 50 k-points, spin-polarised, light settings): 4.8 to 8.3 min each on 16 vCPUs, summing to 26 min.", "BLYP single point with band energies (64 atoms, 243 k-points, bands at 73 k-points, spin-polarised): 7.0 min on 16 vCPUs (Intel Xeon).", "Together these used 118 vCPU-hours."]}}